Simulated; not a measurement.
{"formula": "PdAu8Sn2", "space_group": "Immm", "property": "electric field gradients and quadrupole couplings", "method": {"name": "r²SCAN", "program": "our DFT code", "known_error": "These runs use's own PAW data, which differ from the ground state's."}, "notes": ["The gradients are for atoms at rest. Vzz is the tensor's principal value of largest size. A coupling is the size of eQVzz/h, for the isotope's tabulated quadrupole moment Q (Stone, IAEA, INDC(NDS)-0833, 2021). A site's number counts its element's sites in the structure's order.", "Spin–orbit coupling is left out, which can move the gradients at and beside Au and Sn. In our tests it moved some heavy elements' by next to nothing, and Bi's in Bi₂Se₃ by over half."], "caution": "Some of these results are doubtful; see the notes after them.", "structure": {"cell": {"a": 4.154, "b": 8.473, "c": 11.908}, "sites": [["Pd", "2a", 0, 0, 0], ["Au", "4h", 0, 0.2601, 0.5], ["Au", "4j", 0.5, 0, 0.1741], ["Au", "8l", 0, 0.2501, 0.1597], ["Sn", "4i", 0, 0, 0.3478]], "relaxed_in": "r²SCAN", "starting_structure": "a calculated one from the Alexandria database"}, "values": {"sites": {"Pd": {"Vzz_1e21_V_per_m2": -1.34, "asymmetry": 0.22, "isotope": "105Pd", "quadrupole_coupling_size_MHz": 21.3, "highest_NQR_line_MHz": 6.34}, "Au1": {"Vzz_1e21_V_per_m2": -6.77, "asymmetry": 0.33, "Vzz_axis": "along a", "isotope": "197Au", "quadrupole_coupling_size_MHz": 89.5, "highest_NQR_line_MHz": 45.5}, "Au2": {"Vzz_1e21_V_per_m2": 4.48, "asymmetry": 0.72, "Vzz_axis": "along a", "isotope": "197Au", "quadrupole_coupling_size_MHz": 59.2, "highest_NQR_line_MHz": 32.1}, "Au3": {"Vzz_1e21_V_per_m2": 10.5, "asymmetry": 0.76, "Vzz_axis": "towards a neighbouring Sn", "isotope": "197Au", "quadrupole_coupling_size_MHz": 139, "highest_NQR_line_MHz": 75.7}, "Sn": {"Vzz_1e21_V_per_m2": -4.02, "asymmetry": 0.4}}}, "ground_state": {"method": "r²SCAN", "program": "our DFT code", "energy_above_hull_meV_per_atom": 76, "magnetic_order": "none"}, "notes_on_the_results": {"notes": ["At Au1, a coarser mesh of k-points changes the gradient by 10%.", "At Au2, a coarser mesh of k-points changes the gradient by 16%.", "At Au3, a coarser mesh of k-points changes the gradient by 5%.", "By Löwdin's projections in our DFT code, Au1's d orbitals hold 9.71 electrons, and dxy + dx²−y² − (dxz + dyz)/2 − dz² is −0.03, with z along the axis of Vzz; Au2's d orbitals hold 9.73 electrons, and dxy + dx²−y² − (dxz + dyz)/2 − dz² is +0.01, with z along the axis of Vzz; Au3's d orbitals hold 9.73 electrons, and dxy + dx²−y² − (dxz + dyz)/2 − dz² is 0.00, with z along the axis of Vzz. These counts move charge from anions to cations, so they compare only between sites with like neighbours, and to about 0.03 electron. A positive imbalance makes Vzz more positive, but uneven p orbitals, which aren't counted, often outweigh it.", "The gradient at Pd is what is left of large parts that cancel. In our repeats of gradients over 0.3 × 10²¹ V/m² that passed our other checks, our DFT code's and VASP's sizes differed by over a quarter at 3 of 36 sites of Pd.", "The gradient at Au1, Au2 and Au3 is less sure than the known error says. Those of linear gold(I) were 11 to 38% too small, and those of square-planar gold(III) up to 1.9 mm/s off, most of all where the measured one is near zero.", "At Pd and Sn, a coarser mesh of k-points may change the gradient by up to a quarter, or by 0.04 × 10²¹ V/m² where it is small."]}, "run_times": {"this_property": ["Our DFT code, r²SCAN single point with electric field gradients (11 atoms, 1,080 k-points): 4.7 min on 4 vCPUs (Intel Xeon).", "Our DFT code, r²SCAN single point with electric field gradients on a coarser k-mesh as a check (11 atoms, 432 k-points): 29 s on 4 vCPUs (Intel Xeon).", "Our DFT code, r²SCAN single point (11 atoms, 432 k-points): 38 s on 4 vCPUs (AMD EPYC).", "Together these used 23 vCPU-minutes."]}}